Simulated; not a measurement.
{"formula": "Pd5ZnIn2", "space_group": "Pbam", "property": "plasma frequency and Fermi velocity", "method": {"name": "r²SCAN", "program": "The DFT code and BoltzTraP2 26.3.1", "known_error": "In our tests on 28 metals, its plasma frequencies missed the measured ones by 13% in the median and were mostly too high, most of all in the magnets Fe and FeSn, at 1.7 and 2.6 times the measured."}, "notes": ["BoltzTraP2 interpolated the bands from 972 irreducible k-points. The sums over the Fermi surface are at 300 K, without spin–orbit coupling. The plasma frequency is Drude's, unscreened. All electrons are taken to have one mean free path λ, which isn't calculated. Correlations that make electrons heavier are left out."], "values": {"plasma_frequency_eV": 4.01, "rms_fermi_velocity_1e5_m_per_s": 6.61, "resistivity_times_mean_free_path_1e-16_ohm_m2": 21.6, "lowest_plasma_frequency_eV": 3.82, "highest_plasma_frequency_eV": 4.36, "resistivity_times_mean_free_path_along_best_axis_1e-16_ohm_m2": 19.6, "resistivity_times_mean_free_path_along_worst_axis_1e-16_ohm_m2": 22.9}, "structure": {"cell": {"a": 5.576, "b": 10.971, "c": 4.143}, "sites": [["Pd", "2a", 0, 0, 0], ["Pd", "4g", 0.0622, 0.2594, 0], ["Pd", "4h", 0.1919, 0.606, 0.5], ["Zn", "2c", 0, 0.5, 0], ["In", "4h", 0.1842, 0.86, 0.5]], "relaxed_in": "r²SCAN", "starting_structure": "a calculated one from the Alexandria database"}, "ground_state": {"method": "r²SCAN", "program": "dft", "energy_above_hull_meV_per_atom": 0, "magnetic_order": "none"}, "notes_on_the_results": {"notes": ["The plasma frequency is 4.36 eV along b, 3.82 along c and 3.82 along a, with a root mean square of 4.01. On their own k-mesh, these sums have 0.22 states per eV and atom at the Fermi level.", "The resistivity times λ is 19.6 × 10⁻¹⁶ Ω m² along b, 22.5 along a and 22.9 along c, with a harmonic mean of 21.6."]}, "run_times": {"this_property": ["r²SCAN single point with band energies, 8 runs (16 atoms, 180 k-points): from 19 s (bands at 486 k-points) to 1.7 min (bands at 320 k-points) on 16 vCPUs, summing to 5.3 min.", "BoltzTraP2, band interpolation and Boltzmann transport, 4 runs (16 atoms): from 4 s (7 bands, 64 irreducible k-points) to 11 s (8 bands, 972 irreducible k-points) on 4 vCPUs (AMD EPYC), summing to 27 s.", "Together these used 87 vCPU-minutes."]}}